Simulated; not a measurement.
{"formula": "CoPt", "space_group": "P4/mmm", "property": "dilute substitutional solute", "of": {"solute": "Nb"}, "method": {"name": "r²SCAN supercell, relaxed in a fixed cell and corrected for its strain", "program": "dft", "known_error": "In pure non-magnetic metals, plain r²SCAN missed 22 measured heats of solution by 0.13 eV on average and up to 0.5, 32 changes of volume by 0.6 Å³ and up to 3.8, with transition metals' the worst, and 18 bindings with a vacancy by 0.07 eV and up to 0.2, and all three heats at saturation were 0.3 to 0.7 eV too high; no compound was checked; no magnet was checked in this functional."}, "notes": ["Those differ slightly, which adds to the error of any difference between the runs, and can by itself fail a check.", "One atom of Nb took the place of one of Co or Pt in a ferromagnetic supercell of 64 atoms that repeats every 10.6 Å, and the atoms were relaxed in the fixed cell. Each of two unlike sites was calculated.", "No site between the atoms was calculated. Each relaxation kept its starting symmetry, so a lower form with less would have been missed. Zero-point motion and the entropy of vibrations are left out.", "The values leave out spin–orbit coupling.", "The remaining notes are on the crystal's structure and ground state.", "r²SCAN puts the magnetic metals Cr, Fe and Co too low in energy beside many of their compounds, so one that has been made can seem unstable, most of all where that element is among its competing phases.", "r²SCAN can give a metal moments that are too large, or that the real one lacks, and can choose the wrong order."], "values": {"replaces": "Co", "heat_of_solution_from_its_element_eV": -1.68, "chemical_potential_of_the_replaced_atom_for_that_heat_from_its_element_eV": -0.1, "heat_of_solution_at_saturation_eV": 0.67, "change_of_volume_Å3_per_solute_atom": 6.9, "solute_moment_μB": -0.2}, "structure": {"cell": {"a": 2.675, "c": 3.732}, "sites": [["Co", "1a", 0, 0, 0], ["Pt", "1d", 0.5, 0.5, 0.5]], "relaxed_in": "r²SCAN", "starting_structure": "a measured one from the Crystallography Open Database"}, "ground_state": {"method": "r²SCAN", "program": "dft", "energy_above_hull_meV_per_atom": 2, "magnetic_order": "ferromagnetic"}, "notes_on_the_results": {"notes": ["Its heat of solution on Co is −1.68 eV, counted from bcc Nb (space group Im-3m), so dissolving it gives off heat. That is for the growth of the host that favours the solute most, with a chemical potential, counted from the element at 0 K, of −0.10 eV for Co, in equilibrium with solid CoPt₂ from Alexandria. It would be −0.16 eV on Pt, in the growth that favours each. At saturation the heat on Co is 0.67 eV, with chemical potentials, counted from the elements at 0 K, of −2.35 eV for Nb and −0.10 eV for Co, in equilibrium with solid Co₃Pt from the Materials Project and solid NbPt₃ from the Materials Project. The higher that is, the less dissolves.", "Relaxing moves the nearest atoms: 8 Pt by 0.02 Å outwards on average; 4 Co by 0.06 Å outwards on average. By the cell's stress and the host's bulk modulus, each atom of Nb would swell the crystal by 6.9 Å³, or 52% of a mean atom's volume. For the fixed cell's strain, 0.03 eV has been taken off its energy there. The Nb has a moment of 0.25 μB, against the host's. It changes the crystal's net moment by −4.08 μB."]}, "run_times": {"this_property": ["Choice of a supercell: 5 s on 16 vCPUs (Intel Xeon).", "r²SCAN single point, 3 runs (2 atoms, 6,144 k-points, spin-polarised): 11 to 41 s each on 4 vCPUs, summing to 93 s.", "r²SCAN single point, 5 runs (64 atoms, spin-polarised): from 59 s (16 k-points) to 5.8 min (192 k-points) on 16 vCPUs (AMD EPYC), summing to 15 min.", "r²SCAN relaxation in a fixed cell, 4 runs (64 atoms, 16 k-points, spin-polarised): from 43 s (4 steps) to 1.8 min (6 steps) on 16 vCPUs (AMD EPYC), summing to 4.5 min.", "r²SCAN single point (64 atoms, 16 k-points, spin-polarised): 3.6 min on 16 vCPUs (AMD EPYC).", "Together these used 6.3 vCPU-hours.", "Its runs, timed or not, include those on the perfect crystal, but not any shared ones behind its elements' energies and its competing phases."]}}